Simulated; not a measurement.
{"formula": "K3YF6", "space_group": "P2_1/c", "property": "Seebeck coefficient against doping and temperature", "of": {"carriers": "electrons"}, "method": {"name": "Boltzmann equation at a constant relaxation time, on r²SCAN's bands with spin–orbit coupling", "program": "The DFT code and BoltzTraP2 26.3.1", "known_error": "In our only tests with gaps over 1 eV in r²SCAN, on three oxides and TiCoSb, whose gaps reach 2.2 eV, it fell short of all 14 measured coefficients, typically by a third. Our checks add no k-points between the lines that a note describes, so a value can occasionally be off by several times what they show, above all where many bands cross near an edge, as in a supercell."}, "notes": ["Each mass is that of one parabolic band with as many electrons and the same conductivity or Seebeck coefficient.", "The values without an axis are for grains of all orientations side by side. In so low a symmetry the axes are the conductivity's principal ones, which are found anew at each doping and temperature.", "While one sign of carrier conducts, the coefficient depends on how the relaxation time changes with energy, and not on its length. The second set of values has scattering in proportion to the density of states, which in doped crystals missed measurements by more, nearly always falling short, and sometimes had the wrong sign.", "The highest power factor is sought among the dopings of 10¹⁷ to 10²¹ per cm³ that give the coefficient the carriers' own sign, and leave the Fermi level within 0.5 eV of the gap.", "Doping only moves the Fermi level in the static crystal's bands, which is crude at 10²¹ per cm³. Phonon drag and polarons are left out, and whether the crystal can be so doped or so heated isn't calculated.", "The remaining notes are on the crystal's structure and ground state.", "The gap of a halide in r²SCAN is typically 25 to 35% too narrow, by our tests."], "values": {"net_doping_per_cm3": [1e+18, 1e+19, 1e+20, 1e+21], "seebeck_coefficient_microvolt_per_K": {"300 K": [-424, -231, -79, null], "600 K": [-514, -318, -139, null], "900 K": [-567, -370, -183, null]}, "seebeck_coefficient_with_scattering_by_density_of_states_microvolt_per_K": {"300 K": [-379, -191, -54, null], "600 K": [-468, -273, -103, null], "900 K": [-520, -324, -142, null]}, "seebeck_coefficient_by_axis_microvolt_per_K": {"best conducting": {"300 K": [null, null, -79, null], "600 K": [null, null, -139, null], "900 K": [-567, -370, -183, null]}, "second": {"300 K": [null, null, -79, null], "600 K": [-514, -318, -139, null], "900 K": [-567, -370, -183, null]}, "third": {"300 K": [-424, -231, -79, null], "600 K": [-514, -318, -139, null], "900 K": [-567, -370, -183, null]}}, "conductivity_over_relaxation_time_1e18_per_ohm_m_s": {"300 K": [null, null, 4.7, null], "600 K": [0.047, 0.47, 4.6, null], "900 K": [0.046, 0.46, 4.6, null]}, "conductivity_over_relaxation_time_by_axis_1e18_per_ohm_m_s": {"best conducting": {"300 K": [null, null, 4.8, null], "600 K": [null, null, 4.7, null], "900 K": [0.047, 0.47, 4.7, null]}, "second": {"300 K": [null, null, 4.6, null], "600 K": [0.047, 0.47, 4.6, null], "900 K": [0.046, 0.46, 4.6, null]}, "third": {"300 K": [0.047, 0.47, 4.6, null], "600 K": [0.046, 0.46, 4.6, null], "900 K": [0.046, 0.46, 4.5, null]}}, "fermi_level_above_the_conduction_band_bottom_eV": {"300 K": [-0.06, 0.01, 0.13, null], "600 K": [-0.18, -0.05, 0.11, null], "900 K": [-0.32, -0.13, 0.08, null]}, "conductivity_mass_in_electron_masses": {"300 K": [null, null, 0.6, null], "600 K": [0.6, 0.6, 0.61, null], "900 K": [0.61, 0.61, 0.62, null]}, "seebeck_mass_in_electron_masses": {"300 K": [0.58, 0.58, 0.59, null], "600 K": [0.59, 0.59, 0.59, null], "900 K": [0.59, 0.59, 0.59, null]}, "highest_power_factor_over_relaxation_time_1e10_W_per_m_K2_s": {"300 K": null, "600 K": 9.0, "900 K": 16}, "doping_at_that_power_factor_per_cm3": {"300 K": null, "600 K": 1e+20, "900 K": 2e+20}, "seebeck_coefficient_at_that_power_factor_microvolt_per_K": {"300 K": null, "600 K": -132, "900 K": -134}, "gap_of_these_bands_eV": 7.41}, "structure": {"cell": {"a": 6.291, "b": 6.57, "c": 10.805, "beta": 124.17}, "sites": [["K", "2a", 0, 0, 0], ["K", "4e", 0.2224, 0.0556, 0.7426], ["Y", "2d", 0.5, 0, 0.5], ["F", "4e", 0.1706, 0.1786, 0.4496], ["F", "4e", 0.2507, 0.7328, 0.4225], ["F", "4e", 0.3965, 0.0643, 0.2751]], "relaxed_in": "r²SCAN", "starting_structure": "a calculated one from the Materials Project"}, "ground_state": {"method": "r²SCAN", "program": "dft", "energy_above_hull_meV_per_atom": 22, "magnetic_order": "none"}, "notes_on_the_results": {"notes": ["The bands have a gap of 7.41 eV, against a gap of 7.41 eV without spin–orbit coupling.", "Within 0.3 eV of their bottom, the conduction bands have minima at Γ (one valley).", "The sums count the calculated bands' states within 1.2 eV of the band edges, with BoltzTraP2's limit on the Fermi function's argument (fd._FD_XMAX) set to 60. For the second set, our script finds the mean squared velocity at each energy in bins of 0.005 meV, on up to eight randomly shifted k-meshes.", "BoltzTraP2 interpolated the bands from 370 k-points that symmetry leaves distinct, and misses further points near the edges by about 1 meV. The crystal's lattice planes lie up to 8.9 Å apart, so each k-point near a band edge was put on a line of 12 across the zone, at right angles to those planes. As a check, the sums were repeated with lines of half as many, and with a Fourier series that is smoother from one line to the next, each time with other random shifts. That changes the given tables of Seebeck coefficients and conductivities by 5% or less, with a coefficient's size taken as at least 86 μV/K and at most 500. Any that it changes by over 5%, or doesn't give, is null, as is an axis's coefficient wherever its conductivity is. So is any mass or power factor that rests on one, or itself changes by over 10%, or whose best doping isn't settled.", "A Seebeck coefficient is also null where the Fermi level would lie over 0.5 eV beyond the gap, which wasn't calculated."]}, "run_times": {"this_property": ["r²SCAN+SOC single point with band energies, 3 runs (20 atoms, 24 k-points): from 19 s (bands at 33 k-points) to 39 s (bands at 86 k-points) on 16 vCPUs (AMD EPYC), summing to 82 s.", "r²SCAN+SOC single point with band energies, 2 runs (20 atoms, 24 k-points): 1.8 min (bands at 129 k-points) and 2.2 min (bands at 128 k-points) on 16 vCPUs (Intel Xeon).", "BoltzTraP2, band interpolation and Boltzmann transport, 3 runs (20 atoms, 34 bands): from 20 s (247 irreducible k-points) to 29 s (370 irreducible k-points) on 4 vCPUs (AMD EPYC), summing to 73 s.", "BoltzTraP2, band interpolation and search for valleys (20 atoms, 34 bands, 119 irreducible k-points): 3 s on 4 vCPUs (Intel Xeon).", "Together these used 91 vCPU-minutes."]}}